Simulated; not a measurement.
{"formula": "CaNiPdAl5", "space_group": "Imm2", "property": "Bader charges", "method": {"name": "r²SCAN, with Bader's analysis of the density", "program": "our DFT code", "known_error": "In our tests on over 100 crystals, our DFT code's and VASP's mean charges of an element differed by 0.01 e in the median, and by about 0.3 e at most, in perchlorates, where our DFT code's match a calculation with all the electrons."}, "notes": ["Sites are numbered by element in the order of the structure's list, and are given only where an element's atoms differ by 0.05 e or more.", "A Bader charge is not an oxidation state: in a salt it's usually smaller, and in an alloy it also counts how the atoms share the space.", "Our own script averages the atoms' charges, and gives any maximum of the density on a bond between two like atoms of a non-metal or metalloid to those atoms.", "Electrons between the atoms, as in an electride, count as an atom's unless the density has a maximum there."], "values": {"mean_charges_e": {"Ca": 1.4, "Ni": -3.64, "Pd": -3.56, "Al": 1.16}, "charges_of_unlike_sites_e": {"Al1": 1.31, "Al2": 1.18, "Al3": 1.06}, "mean_basin_volumes_Å3": {"Ca": 14.4, "Ni": 30.6, "Pd": 34.3, "Al": 12.0}}, "structure": {"cell": {"a": 3.97, "b": 7.242, "c": 9.694}, "sites": [["Ca", "2a", 0, 0, 0], ["Ni", "2b", 0, 0.5, 0.2444], ["Pd", "2b", 0, 0.5, 0.7621], ["Al", "2b", 0, 0.5, 0.0098], ["Al", "4d", 0, 0.1819, 0.6625], ["Al", "4d", 0, 0.1976, 0.3498]], "relaxed_in": "r²SCAN", "starting_structure": "a calculated one from the Open Quantum Materials Database"}, "ground_state": {"method": "r²SCAN", "program": "our DFT code", "energy_above_hull_meV_per_atom": 47, "magnetic_order": "none"}, "run_times": {"this_property": ["Our DFT code, r²SCAN single point with Bader charges (8 atoms, 640 k-points): 39 s on 4 vCPUs (AMD EPYC)."]}}